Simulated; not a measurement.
{"formula": "Cu2Co(AsO4)2", "space_group": "P-1", "property": "dielectric response", "method": {"name": "r²SCAN+U (U = 2.3 eV on Co) finite displacements for the vibrations and the Born charges, by forces and Berry phases, and HSE06 perturbation theory for the electronic permittivity, at 0 K, in its magnetic order", "program": "dft", "known_error": "In our tests of this method on magnetic insulators in which HSE06 gave a value, most of them with a U, the electronic permittivity was typically 5% from the measured one (12 crystals, whose mean errors reached 10%), and the static one typically 7% (15, many measured at room temperature, whose mean errors reached 21%)."}, "notes": ["Perturbation theory here doesn't take r²SCAN with spin, so the electronic permittivity is HSE06's, on the same structure.", "The indices and the reflectance, at normal incidence, hold well below the gap and above the vibrations, and the polarisability is by Clausius and Mossotti's relation. A single permittivity is a mean over directions, and the single index and the reflectance follow from the mean electronic permittivity. The principal indices are listed lowest first, and the birefringence is their spread.", "Tensors have x along a and y in the plane of a and b, and a Born tensor is that of the atom at its site's listed position, with a row for each direction of the field. An element's sites are numbered in the structure's order.", "The listed frequencies are harmonic, at Γ and transverse, with each degenerate set given once. Stability away from Γ wasn't calculated.", "The remaining notes are on the crystal's structure and ground state.", "r²SCAN binds monovalent Cu in oxides too weakly against divalent Cu and the metal, by about 0.1 eV for each Cu atom in our test against measurement. So it makes Cu₂O unstable against CuO and Cu, though the real one is stable.", "r²SCAN+U can choose the wrong magnetic order, or give one to a crystal that really has none."], "caution": "Some of these results are doubtful; see the notes after them.", "values": {"static_permittivity": 9.23, "electronic_permittivity": 3.57, "ionic_permittivity": 5.67, "refractive_index": 1.89, "principal_refractive_indices": [1.818, 1.885, 1.962], "birefringence": 0.144, "reflectance_below_the_gap": 0.095, "electronic_polarisability_Å3_per_formula_unit": 17.0, "static_permittivity_tensor": [[8.22, -0.86, -0.46], [-0.86, 11.3, 1.9], [-0.46, 1.9, 8.14]], "electronic_permittivity_tensor": [[3.65, -0.18, 0.19], [-0.18, 3.54, 0.03], [0.19, 0.03, 3.51]], "born_charges_e": [{"site": "Cu", "mean": 2.2, "tensor": [[2.07, -0.16, 0.13], [-0.52, 2.08, 0.17], [0.35, 0.1, 2.45]]}, {"site": "Co", "mean": 2.29, "tensor": [[2.92, -0.11, 0.53], [0.1, 2.33, -0.19], [0.16, -0.45, 1.63]]}, {"site": "As", "mean": 3.78, "tensor": [[3.63, -0.51, 0.17], [0.14, 3.98, 0], [-0.19, 0.33, 3.74]]}, {"site": "O1", "mean": -1.69, "tensor": [[-1.86, 0.73, -0.15], [0.55, -1.99, 0.35], [-0.13, 0.21, -1.21]]}, {"site": "O2", "mean": -1.81, "tensor": [[-1.61, -0.23, 0.19], [-0.25, -1.32, -0.09], [0.44, 0.09, -2.5]]}, {"site": "O3", "mean": -1.77, "tensor": [[-2.42, 0.11, -0.4], [0.01, -1.62, 0.28], [-0.26, 0.24, -1.27]]}, {"site": "O4", "mean": -1.86, "tensor": [[-1.26, 0.12, -0.19], [0.01, -2.28, -0.61], [-0.29, -0.75, -2.02]]}], "infrared_active_frequencies_cm-1": [56, 112, 149, 196, 234, 244, 271, 279, 334, 341, 386, 461, 493, 565, 702, 794, 810, 856], "permittivity_that_each_adds": [1.24, 0.32, 0.99, 0.1, 0.55, 0.07, 0.27, 0.26, 0.01, 0.05, 0.35, 0.25, 0.25, 0.22, 0.35, 0.09, 0.14, 0.15], "other_optical_frequencies_cm-1": [83, 111, 144, 158, 181, 207, 245, 302, 322, 357, 389, 464, 493, 541, 744, 782, 809, 858], "highest_polar_longitudinal_frequency_cm-1": 927}, "structure": {"cell": {"a": 5.092, "b": 5.475, "c": 6.331, "alpha": 71.43, "beta": 85.58, "gamma": 67.75}, "sites": [["Cu", "2i", 0.2697, 0.2049, 0.3281], ["Co", "1a", 0, 0, 0], ["As", "2i", 0.3589, 0.3554, 0.7798], ["O", "2i", 0.1377, 0.6747, 0.6427], ["O", "2i", 0.2232, 0.2166, 0.0252], ["O", "2i", 0.3194, 0.6452, 0.1757], ["O", "2i", 0.3681, 0.1272, 0.64]], "relaxed_in": "r²SCAN+U (U = 2.3 eV on Co)", "starting_structure": "a calculated one from the Open Quantum Materials Database"}, "ground_state": {"method": "r²SCAN+U", "program": "dft", "energy_above_hull_meV_per_atom": 32, "magnetic_order": "antiferromagnetic"}, "notes_on_the_results": {"notes": ["Of the 5.67 that the ions add to the mean permittivity, 1.24 comes from the vibration at 56 cm⁻¹ (kinetic energy 68% Co, 17% Cu and 10% O), 0.99 from that at 149 cm⁻¹ (55% O and 32% Cu) and 0.55 from that at 234 cm⁻¹ (72% O and 22% Co). The polar vibrations' mean frequency, weighted by what each adds and taken over inverse squares, is 106 cm⁻¹.", "The lowest optical vibration's kinetic energy is 68% Co, 17% Cu and 10% O, and the highest one's 86% O and 14% As.", "Where the gap without exact exchange is narrow or closed, as it is here, HSE06's electronic permittivity can be far off.", "The structure's symmetry forbids piezoelectricity.", "For comparison, the crystal was relaxed again and calculated wholly in PBEsol, with a U of 3.32 eV on Co and 7 eV on Cu. Its volume there is 0.7% smaller. Its gap on the k-mesh is then 1.39 eV. That gives a mean electronic permittivity of 4.69 and a static one of 10.7, with the lowest vibration at 58 cm⁻¹. That relaxation, and any run in PBEsol with phonons or Berry phases, count in this record's times, but not in its values.", "The remaining notes are on the crystal's structure and ground state.", "The crystal has moments on Cu, which has no U, and in our tests on such compounds the gap in r²SCAN+U was typically a third of HSE06's."]}, "run_times": {"this_property": ["r²SCAN+U finite-difference Γ-point phonons with their ground state (26 atoms, 96 k-points, spin-polarised): 60 min on 16 vCPUs (Intel Xeon).", "r²SCAN+U single point with Berry-phase polarisation, 40 runs (26 atoms, 168 k-points, spin-polarised): 65 s to 5.6 min each on 16 vCPUs, summing to 2.0 h.", "HSE06 single point (26 atoms, 30 k-points, spin-polarised): 18 min on 16 vCPUs (AMD EPYC).", "HSE06 DFPT permittivity and Born charges with their ground state (26 atoms, 30 k-points, further k-points of its own for the field's response, spin-polarised): 13 min on 32 vCPUs (Intel Xeon).", "PBEsol+U single point, 3 runs (26 atoms, spin-polarised): from 11 s (32 k-points) to 52 s (160 k-points) on 16 vCPUs (Intel Xeon), summing to 78 s.", "PBEsol+U search for the lowest filling of the orbitals (26 atoms, 12 k-points, spin-polarised, light settings): 5.8 min on 4 vCPUs (Intel Xeon).", "PBEsol+U relaxation (26 atoms, 32 k-points, spin-polarised, 8 steps): 31 s on 16 vCPUs (AMD EPYC).", "PBEsol+U single point with band energies, 3 runs (26 atoms, 160 k-points, spin-polarised): from 37 s (bands at 133 k-points) to 55 s (bands at 15 k-points) on 16 vCPUs, summing to 2.4 min.", "PBEsol+U DFPT Γ-point phonons, permittivity and Born charges with their ground state (26 atoms, 96 k-points, 192-point k-mesh for the field's response in a reduced basis, spin-polarised): 2.9 h on 32 vCPUs (Intel Xeon).", "Together these used 154 vCPU-hours."]}}